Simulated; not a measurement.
{"formula": "Sr2Bi2Te5", "space_group": "P-3m1", "property": "lattice thermal conductivity", "of": {"temperature_K": 600}, "method": {"name": "the phonons' Boltzmann equation with three-phonon, four-phonon and isotope scattering, and wave-like tunnelling between branches, on forces from r²SCAN+rVV10", "program": "The DFT code, phono3py 4.13 and FourPhonon 1.3, with our own scripts for the force constants", "known_error": "In our test of r²SCAN+rVV10 near 300 K on 14 crystals of layers or chains, and none of molecules, it was typically a factor of 1.4 from the measured value, and mostly too high."}, "notes": ["The crystal is taken as perfectly ordered, and any mixing of its elements on one kind of site, as in a solid solution, would usually lower the conductivity, and greatly if their masses differ widely.", "The conductivity is a mean over directions, for the perfect lattice as it is at 0 K, whether or not that survives to this temperature.", "The force constants were fitted to the forces in 100 randomly displaced supercells, with Born charges found by perturbation theory with r²SCAN.", "The strongest bonds set the cubic forces' share, which says little of a loosely held atom.", "The carriers' medians are weighted by the heat that each mode carries, and that of the free path needn't be the product of the other two. These medians follow whichever modes still carry the heat, so more scattering can raise them.", "Branches are counted from the lowest at each wavevector.", "The phonons' mesh has 1,445 wavevectors, and a listed mode's share of the heat is that of all its equivalent wavevectors together. The modes nearest Γ also stand for the longer waves that the mesh misses, so their shares, and those of the lowest frequencies, depend on the mesh.", "Tunnelling between branches is in the conductivity, and is left out of the shares of the heat and of the medians.", "An element's sites are numbered in the order in which the structure lists them.", "Wavevectors q are in the reciprocal axes of the conventional cell.", "The vibrations are calculated without spin–orbit coupling, which can shift them with such heavy atoms.", "The remaining notes are on the crystal's structure and ground state.", "Without spin–orbit coupling, the gap in r²SCAN+rVV10 of a compound of Pb, Bi or Po can be far wider than the real one, as it is in PbTe and Bi₂Te₃.", "With spin–orbit coupling a gap in r²SCAN+rVV10 is usually too narrow, so it needn't be nearer the real one than the gap without."], "caution": "Some of these results are doubtful; see the notes after them.", "values": {"conductivity_W_per_m_K": 0.89, "conductivity_by_axis_W_per_m_K": {"a": 1.1, "b": 1.1, "c": null}, "isotopically_pure_conductivity_W_per_m_K": 0.9, "conductivity_in_100_nm_grains_W_per_m_K": 0.76, "frequency_below_which_heat_is_carried_in_100_nm_grains_cm-1": {"50%": 36, "90%": 89}, "percent_of_heat_by_the_lowest_three_branches_in_100_nm_grains": 51, "lattice_thermal_diffusivity_mm2_per_s": 0.78, "isochoric_heat_capacity_MJ_per_m3_K": 1.15, "heat_carriers": {"median_free_path_nm": 10, "median_speed_km_per_s": 1.3, "median_lifetime_ps": 6.8, "percent_of_heat_capacity_that_carries_half_the_heat": 2.2}, "frequency_below_which_heat_is_carried_cm-1": {"50%": 31, "90%": 79}, "percent_of_heat_by_frequency_cm-1": {"0 to 20": 32, "20 to 40": 33, "40 to 60": 18, "60 to 80": 7, "80 to 100": 4, "100 to 120": 3, "over 120": 3}, "percent_of_heat_by_branch": {"1": 24, "2": 17, "3": 16, "4": 7, "5": 8, "6": 5, "7 to 27": 22}, "modes_that_carry_the_most_heat": [{"branch": 3, "at": "q = (1/17, 0, 0)", "equivalent_wavevectors": 6, "frequency_cm-1": 16, "speed_km_per_s": 3.3, "lifetime_ps": 19, "percent_of_heat": 3.1}, {"branch": 2, "at": "q = (0, 1/17, 1/5)", "equivalent_wavevectors": 6, "frequency_cm-1": 9, "speed_km_per_s": 1.4, "lifetime_ps": 130, "percent_of_heat": 2.9}, {"branch": 3, "at": "q = (1/17, 0, 1/5)", "equivalent_wavevectors": 6, "frequency_cm-1": 17, "speed_km_per_s": 2.6, "lifetime_ps": 31, "percent_of_heat": 2.5}, {"branch": 1, "at": "q = (1/17, 0, 0)", "equivalent_wavevectors": 6, "frequency_cm-1": 9, "speed_km_per_s": 2.1, "lifetime_ps": 33, "percent_of_heat": 2.1}, {"branch": 2, "at": "q = (1/17, 0, 0)", "equivalent_wavevectors": 6, "frequency_cm-1": 9, "speed_km_per_s": 2.0, "lifetime_ps": 31, "percent_of_heat": 1.9}, {"branch": 3, "at": "q = (0, 0, 1/5)", "equivalent_wavevectors": 2, "frequency_cm-1": 9, "speed_km_per_s": 2.3, "lifetime_ps": 89, "percent_of_heat": 1.7}, {"branch": 1, "at": "q = (0, 1/17, 1/5)", "equivalent_wavevectors": 6, "frequency_cm-1": 7, "speed_km_per_s": 1.1, "lifetime_ps": 110, "percent_of_heat": 1.6}, {"branch": 1, "at": "q = (1/17, 1/17, 1/5)", "equivalent_wavevectors": 12, "frequency_cm-1": 13, "speed_km_per_s": 1.7, "lifetime_ps": 24, "percent_of_heat": 1.4}], "heat_capacity_weighted_anharmonic_linewidth_percent_of_frequency": 4.1, "cubic_forces_at_classical_thermal_displacements_percent_of_harmonic": 30, "four_phonon_percent_of_heat_carrying_phonons_scattering": 14, "tunnelling_percent_of_conductivity": 20}, "structure": {"cell": {"a": 4.537, "c": 18.151}, "sites": [["Sr", "2d", "1/3", "2/3", 0.1095], ["Bi", "2c", 0, 0, 0.3306], ["Te", "1a", 0, 0, 0], ["Te", "2d", "1/3", "2/3", 0.4201], ["Te", "2d", "1/3", "2/3", 0.78]], "relaxed_in": "r²SCAN+rVV10", "starting_structure": "a calculated one, made by putting other elements into a structure from the Materials Project or the Crystallography Open Database and relaxing it with the learned potential PET-OMat"}, "ground_state": {"method": "r²SCAN+rVV10", "program": "dft", "energy_above_hull_meV_per_atom": 36, "magnetic_order": "none"}, "notes_on_the_results": {"notes": ["The lowest value by direction isn't settled, since much of it is tunnelling between modes, which this method overestimates across weakly bound layers or chains. So only the highest counts as a value.", "The conductivity would be 17% higher without four-phonon scattering, and 2% lower in the relaxation-time approximation.", "Our own correction for the longest sound waves, which phono3py's mesh samples poorly, gives 6% of the conductivity.", "The grains' walls are taken to scatter every phonon. The conductivity in grains includes 0.18 W/(m K) of tunnelling, which was calculated again with the walls' scattering added to the modes' widths.", "Tunnelling isn't calculated again for the mean values without four-phonon scattering and with one isotope of each element, but is held at 0.18 W/(m K).", "By the fitted force constants, the lowest optical mode at Γ is 23 cm⁻¹, moving the atoms mostly perpendicular to c, with 65% of its kinetic energy on Bi and 33% on Te (23% on Te2); and the lowest mode of the waves that double the cell, at A, is 14 cm⁻¹, moving the atoms mostly perpendicular to c, with 48% of its kinetic energy on Te (20% on Te3 and 17% on Te2), 37% on Bi and 15% on Sr. Under 40 cm⁻¹ the fit can be off by tens of cm⁻¹, and can hide a weak instability. A mode can be low because its atoms are heavy, so these shares needn't show which atom is held most loosely.", "At 600 K its phonons are strongly damped. Heat then also shifts their frequencies, which is left out, and can change the value by a third or more.", "A separate calculation of its harmonic spectrum, by frozen waves, found no imaginary mode at its own wavevectors."]}, "run_times": {"this_property": ["Drawing of randomly displaced supercells: 1 s on 4 vCPUs (AMD EPYC).", "r²SCAN+rVV10 single point, 104 runs: from 7 s (36 atoms, 4 k-points) to 43 s (45 atoms, 20 k-points) on 16 vCPUs, summing to 24 min.", "r²SCAN DFPT permittivity and Born charges with their ground state (9 atoms, 98 k-points, 300-point k-mesh for the density and further k-points of its own for the field's response): 74 s on 16 vCPUs (AMD EPYC).", "phono3py and FourPhonon, phonon Boltzmann transport with three-phonon scattering and randomly sampled four-phonon processes, after a fit of force constants to given forces (9 atoms, 1,445 three-phonon q-points): 3.4 min on 16 vCPUs (AMD EPYC).", "Together these used 7.6 vCPU-hours."]}}